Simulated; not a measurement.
{"formula": "BiTeCl", "space_group": "P6_3mc", "property": "band gap", "method": {"name": "HSE06, without phonons or spin–orbit coupling, but for the values that name the coupling", "program": "dft", "known_error": "In our tests on 56 compounds of Tl, Pb or Bi, HSE06 without spin–orbit coupling missed the measured gap by 0.5 eV on average, and was usually too wide."}, "notes": ["HSE06's band edges were sought on its k-mesh, at points where the ground state's bands lie at or near their edges, and where its own levels pointed to a narrower gap. So a place that symmetry doesn't fix is usually taken from those bands, and is only rough.", "The change that spin–orbit coupling makes to the gap is from HSE06 made self-consistent with it.", "The gap with the coupling is the one to compare with measurement.", "In our tests on 16 gaps under 4 eV, HSE06 with the coupling was 0.2 eV narrower than measured on average, and it can be 1 eV narrower in an ionic crystal.", "Coordinates of k are in the reciprocal axes of the conventional cell."], "values": {"band_gap_eV": 1.81, "gap_type": "indirect, but nearly direct", "valence_top_at": "near k = (0.03, 0.02, 0)", "conduction_bottom_at": "Γ", "least_direct_gap_eV": 1.84, "least_direct_gap_at": "Γ", "band_gap_with_spin_orbit_eV": 0.78, "gap_type_with_spin_orbit": "indirect", "least_direct_gap_with_spin_orbit_eV": 0.82}, "measured": ["Measured: band gap 0.7 eV (polar hexagonal layered, optical spectroscopy).", "Measured: band gap 0.77 eV (an absorption edge that doping may raise slightly, at 5 K, by infrared transmission, on thin flakes)."], "structure": {"cell": {"a": 4.257, "c": 12.628}, "sites": [["Bi", "2b", "1/3", "2/3", 0], ["Te", "2b", "1/3", "2/3", 0.3619], ["Cl", "2a", 0, 0, 0.1324]], "relaxed_in": "r²SCAN+rVV10", "starting_structure": "a calculated one from the Materials Project"}, "ground_state": {"method": "r²SCAN+rVV10", "program": "dft", "energy_above_hull_meV_per_atom": 0, "band_gap_eV": 1.51, "band_gap_with_spin_orbit_eV": 0.6, "magnetic_order": "none"}, "notes_on_the_results": {"notes": ["At their nearest, the two edges' k-points lie 0.09 Å⁻¹ apart."]}, "run_times": {"this_property": ["HSE06 single point with band energies, 2 runs (6 atoms): 14 s (32 k-points, bands at 3 k-points) and 18 s (54 k-points, bands at 2 k-points) on 16 vCPUs (AMD EPYC).", "HSE06+SOC single point with band energies (6 atoms, 32 k-points, bands at 3 k-points): 97 s on 16 vCPUs (AMD EPYC).", "Together these used 34 vCPU-minutes."]}}